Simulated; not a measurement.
{"formula": "TiCrB", "space_group": "C2/m", "property": "electric field gradients and quadrupole couplings", "method": {"name": "r²SCAN", "program": "dft", "known_error": "In our tests on 74 crystals, 83 quadrupole couplings of various elements lay typically 10% from the measured ones, and within 25% four times in five, though small ones can be far off."}, "notes": ["The gradients are for atoms at rest. Vzz is the tensor's principal value of largest size. A coupling is the size of eQVzz/h, for the isotope's tabulated quadrupole moment Q (Stone, IAEA, INDC(NDS)-0833, 2021).", "The remaining notes are on the crystal's structure and ground state.", "r²SCAN puts the magnetic metals Cr, Fe and Co too low in energy beside many of their compounds, so one that has been made can seem unstable, most of all where that element is among its competing phases."], "caution": "Some of these results are doubtful; see the notes after them.", "structure": {"cell": {"a": 8.612, "b": 3.079, "c": 5.964, "beta": 124.3}, "sites": [["Ti", "4i", 0.0844, 0, 0.3298], ["Cr", "4i", 0.3072, 0, 0.9184], ["B", "4i", 0.3819, 0, 0.3493]], "relaxed_in": "r²SCAN", "starting_structure": "a calculated one from the Alexandria database"}, "values": {"sites": {"Ti": {"Vzz_1e21_V_per_m2": 0.86, "asymmetry": 0.63, "isotope": "49Ti", "quadrupole_coupling_size_MHz": 5.13, "highest_NQR_line_MHz": 1.05}, "Cr": {"Vzz_1e21_V_per_m2": 3.0, "asymmetry": 0.56, "isotope": "53Cr", "quadrupole_coupling_size_MHz": 10.9, "highest_NQR_line_MHz": 5.71}, "B": {"Vzz_1e21_V_per_m2": -0.17, "asymmetry": 0.41, "Vzz_axis": "at 25° to its shortest bond (to B)", "isotope": "11B", "quadrupole_coupling_size_MHz": 0.169, "highest_NQR_line_MHz": 0.087}}}, "ground_state": {"method": "r²SCAN", "program": "dft", "energy_above_hull_meV_per_atom": 107, "magnetic_order": "none"}, "notes_on_the_results": {"notes": ["By Löwdin's projections, B's p orbital along the axis of Vzz holds 0.94 electrons, and the two across it 0.94 each on average. These counts move charge from anions to cations, so they compare only between sites with like neighbours, and to about 0.03 electron. In our tests an imbalance of under 0.2 electron followed the gradient poorly.", "At Ti and Cr, a coarser mesh of k-points may change the gradient by up to a quarter, or by 0.04 × 10²¹ V/m² where it is small."]}, "run_times": {"this_property": ["r²SCAN single point with electric field gradients, 2 runs (6 atoms): 8 s (3,267 k-points) and 21 s (6,048 k-points) on 16 vCPUs.", "r²SCAN single point (6 atoms, 1,536 k-points): 48 s on 4 vCPUs (Intel Xeon).", "Together these used 11 vCPU-minutes."]}}